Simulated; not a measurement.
{"formula": "ScPdP", "space_group": "P-62m", "property": "relaxed structure and formation energy", "method": {"name": "r²SCAN", "program": "dft", "known_error": "On compounds other than oxides and halides in our tests, it missed measured formation enthalpies by 0.06 eV per atom and volumes by 1.6% on average. Its competing phases and elements may have used any of our builds. Put on one zero, their energies agreed within 0.13 meV per atom in nine of ten, but about one magnetic run in fifty ended in another state."}, "notes": ["A learned potential took the relaxation's first steps, and DFT finished it. No distortion of lower symmetry was looked for, except any that an order of spins or orbitals brings, so the crystal may be unstable against one.", "The hull is built from a list of measured and predicted phases of these elements, in the same method. Most of those were relaxed by a learned potential and then loosely by DFT, which in a few left the potential's cell as it was.", "In our tests the cohesive energies of 22 transition metals missed by 0.4 eV per atom on average, and a compound carries its elements' errors in proportion.", "The states at the Fermi level are averaged over about 0.1 eV.", "A label such as P1 counts that element's sites, in the structure's order.", "The formation energy is relative to hcp Sc (ferromagnetic in r²SCAN, unlike the real metal; the moments lower that metal by about 40 meV per Sc atom), fcc Pd (ferromagnetic in r²SCAN, unlike the real metal; the moments lower that metal by about 10 meV per Pd atom) and black P (measured enthalpies usually start from red P or else from white P, which lies higher)."], "structure": {"cell": {"a": 6.603, "c": 3.776}, "sites": [["Sc", "3f", 0.4042, 0, 0], ["Pd", "3g", 0.7351, 0, 0.5], ["P", "1a", 0, 0, 0], ["P", "2d", "1/3", "2/3", 0.5]], "relaxed_in": "r²SCAN", "before_relaxation": {"source": "a calculated one from the Alexandria database", "space_group": "P-62m", "cell": {"a": 6.633, "c": 3.777}, "sites": [["Sc", "3f", 0.4044, 0, 0], ["Pd", "3g", 0.7364, 0, 0.5], ["P", "1a", 0, 0, 0], ["P", "2d", "1/3", "2/3", 0.5]]}}, "values": {"formation_energy_eV_per_atom": -1.318, "energy_above_hull_meV_per_atom": 17, "cohesive_energy_eV_per_atom": 5.16, "band_gap_eV": 0.0, "states_at_fermi_level_per_eV_per_atom": 0.12, "unenhanced_sommerfeld_coefficient_mJ_per_K2_per_mol_of_atoms": 0.29, "density_g_per_cm3": 6.37, "volume_Å3_per_atom": 15.84, "magnetic_order": "none", "dimensions_of_bonding": 3, "is_polar": false, "nearest_neighbours_Å": {"Pd–P": 2.46, "Sc–P": 2.67}, "neighbours": {"Sc": "5 P (1 at 2.67 and 4 at 2.76 Å), 6 Pd (2 at 2.89 and 4 at 3.01 Å) and 4 Sc at 3.48 Å", "Pd": "4 P (2 at 2.46 and 2 at 2.57 Å), 6 Sc (2 at 2.89 and 4 at 3.01 Å) and 2 Pd at 3.03 Å [PdP₄ tetrahedron, angles 94 to 115°]", "P1": "6 Pd at 2.57 Å and 3 Sc at 2.67 Å [PPd₆Sc₃ tricapped trigonal prism]", "P2": "3 Pd at 2.46 Å and 6 Sc at 2.76 Å [PPd₃Sc₆ tricapped trigonal prism]"}, "lowest_mixture_of_other_formulas": [{"formula": "ScP", "space_group": "Fm-3m", "share_of_atoms": 0.533, "formation_energy_eV_per_atom": -1.693, "structure_is_from": "the Materials Project"}, {"formula": "ScPd5P", "space_group": "P4/mmm", "share_of_atoms": 0.467, "formation_energy_eV_per_atom": -0.804, "structure_is_from": "Alexandria"}], "energy_above_that_mixture_meV_per_atom": -40}, "notes_on_the_results": {"notes": ["Through its 5 P, Sc shares edges with 6 Sc and 6 Pd, and corners with 10 Sc (Sc–P–Sc 120 to 137°) and 6 Pd. Through its 4 P, Pd shares edges with 6 Sc and 2 Pd, and corners with 6 Sc and 10 Pd (Pd–P–Pd 94 to 140°).", "The crystal lies 17 meV per atom above another structure of this formula, one built by analogy with a form of ScPtP, in space group Pnma. That structure has a formation energy of −1.335 eV per atom and 15.8 Å³ per atom, and is listed with 12 atoms in its primitive cell. On its own mesh of k-points, that structure's gap is zero in r²SCAN.", "No lower state came from starting with parallel spins.", "It has no gap, as the valence and conduction bands overlap, by at least 0.42 eV."]}, "run_times": {"relaxation_and_ground_state": ["The learned potential PET-MAD, first guess at the structure, which DFT may not use (9 atoms): 16 s on 4 vCPUs (Intel Xeon).", "r²SCAN single point, 5 runs (9 atoms): from 13 s (96 k-points, spin-polarised) to 36 s (832 k-points) on 4 vCPUs (Intel Xeon), summing to 1.8 min.", "r²SCAN relaxation (9 atoms, 360 k-points, 5 steps): 39 s on 4 vCPUs (Intel Xeon).", "r²SCAN single point with band energies, 2 runs (9 atoms, 396 k-points): 24 s (bands at 20 k-points) and 41 s (bands at 144 k-points) on 4 vCPUs (Intel Xeon).", "r²SCAN single point with band energies (9 atoms, 396 k-points, bands at 441 k-points): 23 s on 16 vCPUs (Intel Xeon).", "Together these used 21 vCPU-minutes."]}}